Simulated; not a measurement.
{"formula": "ZnVO3", "space_group": "P-1", "property": "magnetic ordering temperature, exchange couplings and magnons", "method": {"name": "r²SCAN+U (U = 1 eV on V) fit to collinear orders' energies, with a classical Monte Carlo", "program": "The DFT code and UppASD 6.0.2", "known_error": "On oxides and fluorides with a U it was mostly too low, and came within a quarter of the measured ordering temperature for 7 of 9 in our first test but only 1 of 11 in a second, where it gave 0.1 to 2 times the measured one, and it was far too high for a ferromagnetic iodide."}, "notes": ["These values belong to the calculated collinear order, which may well not be the real one, and another order would have others.", "The couplings are from the energies of collinear orders, with the relaxed crystal held. 26 runs were made, in cells of up to 20 atoms. The k-meshes have 48 to 100 points.", "The Curie–Weiss temperature is much rougher than an ordering temperature, and can have the wrong sign where couplings compete.", "A coupling's neighbours are the number of such pairs that an atom of its first site has, on average.", "With the same couplings, quantum spins S would have mean-field and Curie–Weiss temperatures (S + 1)/S times as large as these classical ones.", "With a U the couplings and magnons may still be too strong. Classical spins order too low, which can hide that in the temperature.", "The remaining notes are on the crystal's structure and ground state.", "r²SCAN+U can choose the wrong magnetic order, or give one to a crystal that really has none.", "A U can give moments to a compound with one d electron that really has none, as it does the metal SrVO₃, and VO₂, whose ions really pair.", "With a U, an order of the d orbitals can distort a crystal far more than it really does."], "caution": "The crystal's structure or ground state is in some doubt; see the notes after the results.", "values": {"curie_temperature_K": 25, "mean_field_temperature_K": 41, "curie_weiss_temperature_K": 41, "model_keeps_the_order": true, "magnon_bandwidth_meV": 39, "spin_wave_stiffness_meV_Å2": 28, "exchange_stiffness_pJ_per_m": 0.22, "mean_spins_with_what_they_induce_μB": {"V": 1.0}, "chief_couplings": [{"pair": "V–V", "distance_Å": 2.91, "neighbours": 1, "J_meV": 3.56}, {"pair": "V–V", "distance_Å": 2.96, "neighbours": 1, "J_meV": 2.64}, {"pair": "V–V", "distance_Å": 3.01, "neighbours": 1, "J_meV": -0.5}, {"pair": "V–V", "distance_Å": 4.27, "neighbours": 1, "J_meV": 1.57}, {"pair": "V–V", "distance_Å": 4.92, "neighbours": 2, "J_meV": 0.57}, {"pair": "V–V", "distance_Å": 5.08, "neighbours": 2, "J_meV": 0.15}, {"pair": "V–V", "distance_Å": 5.2, "neighbours": 2, "J_meV": 0.43}, {"pair": "V–V", "distance_Å": 5.42, "neighbours": 2, "J_meV": 0.16}, {"pair": "V–V", "distance_Å": 5.44, "neighbours": 2, "J_meV": 0.23}, {"pair": "V–V", "distance_Å": 5.56, "neighbours": 1, "J_meV": 0.35}, {"pair": "V–V", "distance_Å": 5.71, "neighbours": 2, "J_meV": 0.04}, {"pair": "V–V", "distance_Å": 5.97, "neighbours": 1, "J_meV": 0.14}, {"pair": "V–V", "distance_Å": 6.11, "neighbours": 1, "J_meV": -0.42}, {"pair": "V–V", "distance_Å": 7.03, "neighbours": 2, "J_meV": 0.02}]}, "structure": {"cell": {"a": 4.925, "b": 5.081, "c": 5.422, "alpha": 96.04, "beta": 113.23, "gamma": 117.38}, "sites": [["Zn", "2i", 0.2326, 0.1368, 0.3906], ["V", "2i", 0.3058, 0.6642, 0.9563], ["O", "2i", 0.1335, 0.4384, 0.2168], ["O", "2i", 0.242, 0.2747, 0.754], ["O", "2i", 0.4864, 0.0783, 0.2212]], "relaxed_in": "r²SCAN+U (U = 1 eV on V)", "starting_structure": "a calculated one from the Open Quantum Materials Database"}, "ground_state": {"method": "r²SCAN+U", "program": "dft", "energy_above_hull_meV_per_atom": 16, "magnetic_order": "ferromagnetic", "kind_of_order_is_decided_in_this_method": false}, "notes_on_the_results": {"notes": ["They are fitted to E = −Σ J e·e over pairs of unit vectors, so a positive J favours parallel spins. There are 15 couplings, out to 7.0 Å, which take in those of longer bonds. Of the couplings, 1 is too small to tell from none, and taken as none. The fit has no separate term for 8 bonds within that reach. The fit misses the energies by 0.02 meV per spin, where those energies span 9.7 meV per spin.", "All of one atom's couplings add up to: V +10.5 meV.", "In the model this order is stable against every small turn, so no spiral, canting or other order lies lower.", "The magnons are from linear spin-wave theory without anisotropy. Their stiffness is the geometric mean of three principal values that run from 4.8 to 81 meV Å².", "The remaining notes are on the crystal's structure and ground state.", "The crystal's relaxation began in space group R-3 with 10 atoms in the primitive cell, and didn't keep that symmetry.", "Another structure of this formula, one built by analogy with a form of MgVO₃, in space group Cmcm, lies 11 meV per atom below the crystal.", "The magnetic order is undecided, since the lowest states are too close to rank with confidence."]}, "run_times": {"this_property": ["r²SCAN+U single point, 2 runs (10 atoms, 100 k-points, spin-polarised): 20 to 37 s each on 4 vCPUs (AMD EPYC).", "r²SCAN+U single point, 24 runs (20 atoms, spin-polarised): from 8 s (48 k-points) to 25 s (60 k-points) on 16 vCPUs (AMD EPYC), summing to 4.8 min.", "UppASD, classical Heisenberg Monte Carlo temperature scan with the model's ground state and spin waves (2 spins and 21 couplings per cell, supercells of some thousands of spins): 25 s on 16 vCPUs (AMD EPYC).", "Together these used 88 vCPU-minutes."]}}